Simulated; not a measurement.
{"formula": "Ni7Ir", "space_group": "Fm-3m", "property": "magnetocrystalline anisotropy and orbital moments", "method": {"name": "r²SCAN with spin–orbit coupling, by second variation with a local stand-in for r²SCAN's exchange–correlation kernel in the spins' response", "program": "dft", "known_error": "We haven't tested its orbital moments against measurements."}, "notes": ["Orbital moments are means over a site's atoms, within atomic spheres, in second variation, and positive where parallel to the atom's spin.", "The finest k-mesh has 432 points, with 61 empty bands and a smearing of 0.1 eV.", "An element's sites are numbered as they come in the structure.", "The remaining notes are on the crystal's structure and ground state.", "r²SCAN can give a metal moments that are too large, or that the real one lacks, and can choose the wrong order."], "structure": {"cell": {"a": 7.093}, "sites": [["Ni", "4a", 0, 0, 0], ["Ni", "24d", 0, 0.25, 0.25], ["Ir", "4b", 0.5, 0.5, 0.5]], "relaxed_in": "r²SCAN", "starting_structure": "a calculated one from the Alexandria database"}, "values": {"anisotropy_constant_MJ_per_m3": null, "spin_magnetisation_T": 0.81, "orbital_moments_μB": {"spins along a": {"Ni1": 0.059, "Ni2": 0.049, "Ir": 0.1}}}, "ground_state": {"method": "r²SCAN", "program": "dft", "energy_above_hull_meV_per_atom": 16, "magnetic_order": "ferromagnetic"}, "notes_on_the_results": {"notes": ["Spin–orbit coupling is added to the collinear state by second variation. In r²SCAN the spin moments within atomic spheres are Ni1 0.95, Ni2 0.84, Ir 0.65 μB.", "The crystal and its order are cubic, so to second order in the coupling no direction is favoured. The fourth-order constant that is left isn't calculated. In a metal it is usually some hundredths of a MJ/m³, but can be much more where an atom has a large orbital moment."]}, "run_times": {"this_property": ["r²SCAN single point with force-theorem magnetic anisotropy (8 atoms, 432 k-points, spin-polarised): 61 s on 4 vCPUs (Intel Xeon)."]}}